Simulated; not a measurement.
{"formula": "SnBi3", "space_group": "Pmmn", "property": "Bader charges", "method": {"name": "r²SCAN+rVV10, with Bader's analysis of the density", "program": "our DFT code", "known_error": "In our tests on over 100 crystals, our DFT code's and VASP's mean charges of an element differed by 0.01 e in the median, and by about 0.3 e at most, in perchlorates, where our DFT code's match a calculation with all the electrons."}, "notes": ["A Bader charge is not an oxidation state: in a salt it's usually smaller, and in an alloy it also counts how the atoms share the space.", "Our own script averages the atoms' charges, and gives any maximum of the density on a bond between two like atoms of a non-metal or metalloid to those atoms.", "Electrons between the atoms, as in an electride, count as an atom's unless the density has a maximum there.", "The values leave out spin–orbit coupling."], "structure": {"origin_choice": 2, "cell": {"a": 6.276, "b": 8.856, "c": 4.811}, "sites": [["Sn", "2a", 0.25, 0.25, 0.026], ["Bi", "2b", 0.25, 0.75, 0.0394], ["Bi", "4e", 0.25, 0.0084, 0.4621]], "relaxed_in": "r²SCAN+rVV10", "starting_structure": "a calculated one from the Alexandria database"}, "values": {"mean_charges_e": {"Sn": 0.13, "Bi": -0.04}, "mean_basin_volumes_Å3": {"Sn": 30.3, "Bi": 34.5}}, "ground_state": {"method": "r²SCAN+rVV10", "program": "our DFT code", "energy_above_hull_meV_per_atom": 61, "magnetic_order": "none"}, "notes_on_the_results": {"notes": ["The remaining notes are on the crystal's structure and ground state.", "Spin–orbit coupling takes the ground state's density of states at the Fermi level from 0.42 to 0.57 per eV per atom."]}, "run_times": {"this_property": ["Our DFT code, r²SCAN+rVV10 single point with Bader charges (8 atoms, 336 k-points): 14 s on 16 vCPUs (Intel Xeon)."]}}